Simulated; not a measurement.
{"formula": "MnSeO3", "space_group": "P2_1/c", "property": "magnetic ground state among collinear orders", "method": {"name": "r²SCAN+U (U = 1.7 eV on Mn)", "program": "dft", "known_error": "On oxides and halides with a U in our tests, it told rightly whether a magnet has a net moment or is an antiferromagnet in 158 of 184, missed measured ordered moments by 0.3 μB on average, and gave an order to 10 of 11 that really have none. Its competing phases and elements may have used any of our builds. Put on one zero, their energies agreed within 0.13 meV per atom in nine of ten, but about one magnetic run in fifty ended in another state."}, "notes": ["The moments are spins alone, and a site's is that within a sphere whose radius is about 0.4 of its atom's shortest bond.", "A label such as Mn1 counts that element's sites, in the structure's order.", "In our tests on oxides of divalent Mn or Ni, the gap in r²SCAN with a U was mostly too narrow, by up to 1.8 eV."], "caution": "Some of these results are doubtful; see the notes after them.", "structure": {"cell": {"a": 8.057, "b": 8.353, "c": 10.51, "beta": 125.01}, "sites": [["Mn", "4e", 0.0253, 0.204, 0.0147], ["Mn", "4e", 0.3034, 0.1196, 0.8761], ["Se", "4e", 0.1383, 0.5031, 0.8314], ["Se", "4e", 0.4331, 0.6302, 0.21], ["O", "4e", 0.0287, 0.5119, 0.369], ["O", "4e", 0.0304, 0.0889, 0.641], ["O", "4e", 0.144, 0.1855, 0.3959], ["O", "4e", 0.2887, 0.705, 0.6555], ["O", "4e", 0.3381, 0.2096, 0.2337], ["O", "4e", 0.4719, 0.5849, 0.3845]], "relaxed_in": "r²SCAN+U (U = 1.7 eV on Mn)", "starting_structure": "a measured one from the Crystallography Open Database"}, "values": {"magnetic_order": "antiferromagnetic", "kind_of_order_is_decided_in_this_method": true, "net_moment_μB_per_formula_unit": 0.0, "site_moments_μB": {"Mn1": [4.2, -4.2], "Mn2": [4.2, -4.2], "O2": [0.03, -0.03], "O6": [0.03, -0.03]}, "list_of_orders": [{"order": "the ground state's order (spins opposed in none of the Mn2–Mn2 pairs at 3.37 Å, all of the Mn1–Mn2 pairs at 3.37 Å, none of the Mn1–Mn1 pairs at 3.42 Å, none of the Mn1–Mn2 pairs at 3.44 Å and all at 4.37 Å)", "energy_meV_per_magnetic_atom": -6.6}, {"order": "spins opposed in all of the Mn2–Mn2 pairs at 3.37 Å, all of the Mn1–Mn2 pairs at 3.37 Å, none of the Mn1–Mn1 pairs at 3.42 Å, all of the Mn1–Mn2 pairs at 3.44 Å and all at 4.37 Å", "energy_meV_per_magnetic_atom": -5.7}, {"order": "spins opposed in none of the Mn2–Mn2 pairs at 3.37 Å, none of the Mn1–Mn2 pairs at 3.37 Å, all of the Mn1–Mn1 pairs at 3.42 Å, none of the Mn1–Mn2 pairs at 3.44 Å and all at 4.37 Å", "energy_meV_per_magnetic_atom": -5.5}, {"order": "parallel spins", "energy_meV_per_magnetic_atom": 0}]}, "ground_state": {"method": "r²SCAN+U", "program": "dft", "energy_above_hull_meV_per_atom": 0}, "notes_on_the_results": {"notes": ["By their coarse meshes of k-points, the list's energies can be several meV off.", "Spins are opposed in all of the Mn1–Mn2 pairs at 3.37 Å and in none of the Mn1–Mn1 pairs at 3.42 Å. The spins form alternating (001) layers, 1.1 to 2.2 Å apart. The pairs that O bridges at over 140° are Mn–O–Mn at 4.37 Å (141°), all opposed.", "This is the lowest state found from 53 collinear starts. The list's distances and energies, per Mn, are from rougher runs with fewer k-points, on the structure relaxed from parallel spins. With the full k-points, and relaxed only where that promised a gain, this state lies 6.6 meV per Mn below parallel spins. Relaxing this order promised next to no gain, so its structure is the one to which the parallel start relaxed. The list leaves out further states, from −5.2 up."]}}